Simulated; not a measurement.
{"property": "XPS core-level shifts at a defect", "host": "crystalline InGaZnO₄, with Ga and Zn ordered in rows", "formula": "InGaZnO4", "space_group": "P2/m", "defect": "N on a site of O next to an interstitial H", "symbol": "N_O–H_i(0)", "charge": 0, "series": ["Core-level shifts of N in crystalline InGaZnO₄, with Ga and Zn ordered in rows", "Core-level shifts of the host's atoms around a guest on a site of O next to an interstitial H in crystalline InGaZnO₄, with Ga and Zn ordered in rows"], "method": "Every value is calculated by DFT, and not measured, in the plane-wave PAW program VASP 6.6.1. The cell has 168 sites, on a lattice from r²SCAN in our DFT code, with one mean-value k-point, a cutoff of 410 eV, a finer grid for the density than usual and the PAW files Ga_d_GW, H, In_d, N, O and Zn. The start is the lowest state of this charge in an earlier search of many sites, shapes and spins, in r²SCAN and HSE06. Its relaxation is in the meta-GGA r²SCAN, as a closed shell. That state's bonds, charges and core levels are used to choose at most three atoms, within 5.5 Å of the defect. On that structure, r²SCAN, the screened hybrid HSE06 and the GGA PBEsol give each one's binding energy as the difference of two total energies (ΔSCF), without and with a whole core hole. Its electron leaves the cell, the valence electrons relax, and the atoms and the other core electrons are held. The hole has no spin, and there is no spin–orbit coupling. Such an energy holds a constant of the PAW file, so only its shift is given, from a reference in the same supercell. Our own code aligns each cell with the perfect one by its far atoms' core levels, and takes out the potential of a charged defect's images, as Kumagai and Oba's point charges (Phys. Rev. B 89, 195205) in the crystal's calculated static permittivity. Bader charges are from critic2, with the smooth valence density summed in the whole density's basins, so they can differ from all-electron ones. The warm-ups start from neutral atoms' density, which in a charged cell draws a harmless warning from VASP's mixer (BRMIX).", "definitions": "A positive shift is to a higher binding energy. It's that between two peaks of one sample, with one Fermi level, in the limit of few defects. A defect that moves the Fermi level also moves all the peaks together, which isn't counted. A charged defect's own potential is counted, with no screening by free carriers or by a nearby defect of the other sign. The initial-state part is from the Kohn–Sham core level in the ground state, and the screening part is the rest, which is negative where the electrons screen the hole better than at the reference. The final state is the one that an SCF with a closed shell reached, and there are no satellites, widths or intensities. Few atoms lie beside a dilute defect, so a shift doesn't show that its peak could be seen. A small v is a vacancy.", "lab_check": "This method missed its lab check, whose mark was a mean miss of 25%. On 36 shifts of a host's atom with one or two known bonds changed, r²SCAN's mean miss was 0.63 eV, or 56% of the measured shifts' mean size (59% in HSE06 and 52% in PBEsol). Of the 34 that were measured at 0.3 eV or more, it gave 33 the right sign and 1 almost no shift, but it gave the smaller shift of Si–H in silicon the wrong sign. All are lines of O, C, Si, Ge or As, so no metal's line was checked, and none was measured at a lone defect in a bulk crystal. They are of the same bond at a surface, at an interface or in a film, where its strain, screening and charge differ. Our shift was too large in 13 of the 14 where our defect was charged (mostly O–H), and too small in 15 of the 22 where it was neutral. On 6 shifts between two forms of a guest, mostly in heavily doped or implanted samples, r²SCAN's mean miss was 2.55 eV (89%), with every sign right. Most of that miss is from two shifts in SiO₂ between forms of opposite charge, which it made about 2.5 times too large.", "known_error": "In our tests in r²SCAN, a cell about twice as large moved 35 shifts at 16 charged defects by a mean 0.02 eV (1.5% of their mean size) and at most 0.08, and 12 shifts at 6 neutral ones by a mean 0.04 eV (6%) and at most 0.15, at a deep defect in silicon. A cutoff of 600 eV with harder PAW files for the light elements moved 20 shifts by a mean 0.01 eV (0.7%). Like atoms' core levels in the perfect cells differ by up to 0.04 eV, and mostly by under 0.01, so a shift of under 0.1 eV means little. Searching 61 defects again, with three times the random moves, found a lower state at 7 of their 183 stable charges (4%).", "notes": ["H has no core level."], "lines": [{"line": "N 1s", "atom": "N1", "which": "the defect's own N", "neighbours_in_r²SCAN": "1 H at 1.02 Å, 2 Ga at 1.92 Å and 1 Zn at 2.01 Å", "Bader_charge_in_r²SCAN_e": -1.5, "against": "the line of N_O(-1) in the same crystal", "shift_eV": {"r²SCAN": 1.67, "HSE06": 1.71, "PBEsol": 1.48}, "agreement_between_methods": "The three methods agree on the sign. They span 0.23 eV, or 14% of their mean size.", "parts_in_r²SCAN_eV": {"initial_state": 1.19, "screening": 0.48}, "alignment_and_images_included_in_r²SCAN_eV": 0.29, "reference_sites_in_r²SCAN": [{"neighbours": "2 Ga at 1.87 Å and 2 Zn at 1.93 to 2.07 Å", "Bader_charge_e": -1.57}]}, {"line": "Zn 2p", "atom": "Zn5", "which": "the Zn whose bonds the defect changes most, or one of several such, which is on or near a site of its own, 2.0 Å from the nearest part of the defect", "neighbours_in_r²SCAN": "4 O at 1.95 to 2.29 Å and 1 N at 2.01 Å", "Bader_charge_in_r²SCAN_e": 1.29, "against": "the line of Zn in the perfect crystal", "shift_eV": {"r²SCAN": -0.09, "HSE06": -0.1, "PBEsol": -0.08}, "agreement_between_methods": "The three methods agree that it's within 0.1 eV of zero. They span 0.02 eV.", "parts_in_r²SCAN_eV": {"initial_state": 0.05, "screening": -0.14}, "alignment_and_images_included_in_r²SCAN_eV": 0.01, "reference_sites_in_r²SCAN": [{"neighbours": "5 O at 1.97 to 2.34 Å", "Bader_charge_e": 1.33}]}, {"line": "O 1s", "atom": "O8", "which": "of the O at and around the defect, the one with the largest initial-state shift, which is on or near a site of its own, 2.2 Å from the nearest part of the defect", "neighbours_in_r²SCAN": "1 Ga at 1.99 Å and 3 In at 2.19 to 2.28 Å", "Bader_charge_in_r²SCAN_e": -1.3, "against": "the line of O on the same kind of site in the perfect crystal", "shift_eV": {"r²SCAN": -0.21, "HSE06": -0.21, "PBEsol": -0.19}, "shift_from_the_mean_line_of_all_its_sites_eV": {"r²SCAN": -0.31, "HSE06": -0.3, "PBEsol": -0.31}, "agreement_between_methods": "The three methods agree on the sign. They span 0.02 eV, or 10% of their mean size.", "parts_in_r²SCAN_eV": {"initial_state": -0.14, "screening": -0.07}, "alignment_and_images_included_in_r²SCAN_eV": 0.01, "reference_sites_in_r²SCAN": [{"share": 0.25, "neighbours": "2 Ga at 1.88 to 2.15 Å and 2 Zn at 1.97 to 1.98 Å", "Bader_charge_e": -1.3, "shift_from_the_mean_eV": 0.07}, {"share": 0.25, "neighbours": "2 Ga at 1.89 to 1.90 Å and 2 Zn at 1.99 to 2.34 Å", "Bader_charge_e": -1.3, "shift_from_the_mean_eV": 0.27}, {"share": 0.25, "neighbours": "1 Zn at 1.98 Å and 3 In at 2.15 to 2.17 Å", "Bader_charge_e": -1.28, "shift_from_the_mean_eV": -0.24}, {"is_this_atom's": true, "share": 0.25, "neighbours": "1 Ga at 1.94 Å and 3 In at 2.21 to 2.23 Å", "Bader_charge_e": -1.3, "shift_from_the_mean_eV": -0.1}]}], "structure_in_r²SCAN": {"shape": "One N lies on a 4-fold site of O, with 1 H at 1.02 Å, 2 Ga at 1.92 Å and 1 Zn at 2.01 Å. One H lies between the sites, with 1 N at 1.02 Å, 3 O at 2.06 to 2.24 Å, 1 Zn at 2.09 Å, 2 Ga at 2.22 Å and 1 In at 2.28 Å. Those two atoms are 1.02 Å apart. The site of O that holds N is of kind 2 of 4, which has 2 Ga at 1.90 Å and 2 Zn at 1.99 to 2.34 Å in the perfect crystal.", "largest_force_eV_per_Å": 0.02, "triplet_above_the_closed_shell_at_this_structure_and_k_point_eV": 2.61, "nearest_and_most_shifted_atoms": {"columns": "atom, x, y and z (Å from the defect's middle), Bader charge (e), and initial-state shift (eV; Ga 2p, In 3d, N 1s, O 1s and Zn 2p) from its own site in the perfect crystal, or for one of the defect's own atoms from its reference", "rows": ["N1 -0.067 -0.039 0.502 -1.50 +1.19", "H2 0.067 0.039 -0.502 +0.39 –", "Ga3 -1.726 0.924 0.462 +1.87 -0.11", "Ga4 -0.064 -1.958 0.461 +1.87 -0.12", "Zn5 1.670 0.966 0.464 +1.29 +0.05", "O6 1.571 0.906 -1.609 -1.28 -0.08", "O7 -1.710 0.922 -1.534 -1.31 -0.14", "O8 -0.055 -1.942 -1.533 -1.30 -0.14", "In9 -0.052 -0.030 -2.776 +1.91 +0.17", "Zn10 -0.005 -0.005 3.050 +1.33 +0.17", "O11 -0.079 -1.923 2.618 -1.31 +0.01", "O12 -1.704 0.891 2.621 -1.31 +0.02", "O13 1.701 0.979 2.755 -1.31 +0.05", "O14 -1.667 -2.881 0.761 -1.30 +0.00", "O15 -3.330 0.002 0.762 -1.30 +0.01", "O16 1.554 -2.922 0.656 -1.30 -0.02", "In17 -1.714 -2.900 -2.629 +1.94 -0.05"]}, "references": {"N_O(-1)": "One N lies on a 4-fold site of O, with 2 Ga at 1.87 Å and 2 Zn at 1.93 to 2.07 Å. The site of O that holds N is of kind 2 of 4, which has 2 Ga at 1.90 Å and 2 Zn at 1.99 to 2.34 Å in the perfect crystal."}, "primitive_cell_Å": ["6.6346 0.0248 0.0275", "-1.6479 2.8543 0.0000", "1.6985 0.9806 8.6074"], "supercell_matrix": [[-2, -3, 1], [0, 3, -1], [-1, -3, -1]], "nearest_image_Å": 13.2}, "run_times": ["r²SCAN relaxation in VASP, with core levels and a triplet's single point, 2 runs (168 to 169 atoms): 1,547 to 3,899 s each on 16 vCPUs (AMD EPYC).", "r²SCAN relaxation of the perfect cell in VASP, with core levels (168 atoms): 1,183 s on 16 vCPUs (AMD EPYC).", "r²SCAN single point in VASP, and its Bader charges in critic2, 3 runs (168 to 169 atoms): 760 to 1,279 s each on 16 vCPUs (AMD EPYC).", "r²SCAN single points without a core hole and with each, in VASP, from a semilocal warm-up, 4 runs (168 to 169 atoms): 1,094 to 2,516 s each on 16 vCPUs (AMD EPYC).", "HSE06 single point without a core hole, in VASP, from a semilocal warm-up, 3 runs (168 to 169 atoms): 3,777 to 4,164 s each on 16 vCPUs (AMD EPYC).", "HSE06 single point with a core hole, in VASP, from a semilocal warm-up, 9 runs (168 to 169 atoms): 2,747 to 4,472 s each on 16 vCPUs (AMD EPYC, Intel Xeon).", "PBEsol single points without a core hole and with each, in VASP, from a semilocal warm-up, 4 runs (168 to 169 atoms): 739 to 3,202 s each on 16 vCPUs (AMD EPYC).", "PBEsol single point without a core hole, in VASP, from a semilocal warm-up (168 atoms): 293 s on 16 vCPUs (AMD EPYC)."]}